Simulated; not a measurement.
{"material": "R-3m HgIn(01-12) on Cmcm ZrSi(001)", "family": "joints between two conductors", "design": {"substrate": "ZrSi", "film": "HgIn", "fit": 1}, "method": "One abrupt interface between two stoichiometric slabs in vacuum, at 0 K, with the film strained to the substrate. Each crystal was relaxed beforehand in r²SCAN+rVV10 in VASP. The learned potential PET-MAD ranked its faces and endings, and with D3 chose the arrangement, and but for a ferromagnet set the film's thinning and inner displacements and each slab's far face, which DFT holds as they are. r²SCAN+rVV10 in our DFT code (PAW, 480 eV, dipole correction) relaxed up to 6 Å on each side of the interface, and the same atoms of each slab alone, for up to three pairs of endings. The values are those of the pair with the highest work of separation less what its two cuts cost in the potential.", "check_against_measurements": {"summary": "The works were compared with published values for 30 pairs. The 6 pairs of solid elements, whose values rest on estimated surface energies, were 0.27 J/m² off (root mean square), but the 24 of a metal on a carbide, nitride or boride, mostly measured as liquid drops and then raised by 28% (the median by which the solid metals' calculated surface energies exceed their liquids' measured surface tensions), were 1.3 J/m² too high on average, and their differences hardly beat predicting none (1.15 against 1.26 J/m²). The work functions of 41 faces, nearly all of elements, were 0.31 eV off, and 0.11 eV too low on average. Works between other compounds, and the distance, are unchecked. About a fifth of the library was added after this comparison: most of its magnets, ordered alloys and semimetals, every crystal of over 24 atoms, and those with Pr, Nd or a noble gas.", "properties": {"work of separation": {"bar": "missed, with an error in a change of 1.18 J/m², against a bar of 0.45 and 1.44 for predicting no change", "least_change_taken_as_resolved": "1.45 J/m²"}, "contact potential": {"bar": "missed, with an error in a change of 0.41 eV, against a bar of 0.30 and 0.82 for predicting no change", "least_change_taken_as_resolved": "0.45 eV"}}}, "warnings": ["Nothing tests whether the two crystals would react, or whether this interface could be grown. Other faces, endings or oxygen contents can give very different values."], "substrate": {"formula": "ZrSi", "space_group": "Cmcm", "lattice_lengths_A": [3.763, 9.933, 3.751], "face": "(001)", "cells_in_the_ending": 1, "outer_planes_before_relaxing": "ZrSi, ZrSi at 1.9 Å", "bare_work_function_eV": 3.6}, "film": {"formula": "HgIn", "space_group": "R-3m", "lattice_lengths_A": [3.67, 3.67, 12.975], "face": "(01-12)", "cells_in_the_ending": 1, "outer_planes_before_relaxing": "HgIn, HgIn at 2.9 Å", "bare_work_function_eV": 4.08}, "fit": "2 cells of HgIn(01-12) on 2 of ZrSi(001), with [2-1-10] along [100], in 37.4 Å² and 48 atoms; the film is strained by +3.1% and +2.5% in the plane and −2.9% along its normal", "values": {"work_of_separation_J_per_m2": 1.82, "shortest_distance_across_A": 2.75, "contact_potential_eV": 0.47}, "standard_errors": {}, "definitions": {"work_of_separation_J_per_m2": "The energy to part the interface into two relaxed slabs, with the film still strained.", "shortest_distance_across_A": "The shortest distance between an atom of the substrate and one of the film.", "contact_potential_eV": "The film's work function less the substrate's, on the bare faces that join."}, "search": ["the learned potential PET-MAD, with D3's dispersion, relaxed 32 placings, and has a work of separation of 1.96 J/m² for this one", "ZrSi ends, before relaxing and in one cell of its face, in ZrSi, ZrSi at 1.9 Å", "HgIn ends, before relaxing and in one cell of its face, in HgIn, HgIn at 2.9 Å"], "other_endings": [], "bonding": "shortest distance across 2.75 Å (In–Si, the film's atom first); contacts within 1.17 times their covalent radii and 0.7 Å of both atoms' shortest: In–Si 10.7 per nm² at 2.75–2.79 Å, Hg–Zr 5.4 per nm² at 3.01 Å, In–Zr 10.7 per nm² at 3.10–3.14 Å", "structure": {"cell_A": [[3.763, 0.0, 0.0], [0.0, 9.933, 0.0], [0.0, 0.0, 38.4]], "symbols": "Zr Si Zr Si Zr Si Zr Si Zr Si Zr Si Zr Si Zr Si Zr Si Zr Si Zr Si Zr Si Zr Si Zr Si Hg In Hg In Hg In Hg In Hg In Hg In Hg In Hg In Hg In Hg In", "substrate_atoms": 28, "positions_from_the_learned_potential_A": [[1.88, 3.53, 7.03], [1.88, 0.62, 6.84], [3.76, 1.44, 8.75], [3.76, 4.2, 8.79], [1.88, 3.52, 10.66], [1.88, 0.78, 10.65], [3.76, 1.44, 12.51], [3.76, 4.19, 12.51], [1.88, 3.52, 14.38], [1.88, 0.77, 14.38], [0.0, 1.45, 16.27], [3.76, 4.19, 16.24], [1.88, 3.57, 18.11], [1.88, 0.68, 18.15], [3.76, 8.49, 7.03], [3.76, 5.59, 6.84], [1.88, 6.41, 8.75], [1.88, 9.17, 8.79], [0.0, 8.49, 10.66], [3.76, 5.74, 10.65], [1.88, 6.41, 12.51], [1.88, 9.16, 12.51], [0.0, 8.49, 14.38], [3.76, 5.74, 14.38], [1.88, 6.41, 16.26], [1.88, 9.15, 16.24], [0.0, 8.53, 18.11], [3.76, 5.64, 18.15], [0.9, 9.46, 31.56], [2.79, 6.96, 31.28], [2.81, 5.3, 28.71], [0.94, 7.82, 28.65], [0.94, 6.44, 26.02], [2.82, 8.92, 26.02], [2.45, 7.28, 23.01], [0.42, 5.03, 23.5], [1.63, 4.12, 21.06], [1.89, 6.75, 19.88], [0.9, 4.49, 31.56], [2.79, 2.0, 31.28], [2.81, 0.33, 28.71], [0.94, 2.85, 28.65], [0.94, 1.47, 26.02], [2.82, 3.95, 26.02], [3.15, 2.31, 22.93], [1.41, 0.08, 23.49], [0.13, 9.04, 21.08], [3.76, 1.76, 19.87]], "relaxed_positions_A": [[1.88, 3.53, 7.03], [1.88, 0.62, 6.84], [3.76, 1.44, 8.75], [3.76, 4.2, 8.79], [1.88, 3.52, 10.66], [1.88, 0.78, 10.65], [3.76, 1.44, 12.51], [3.76, 4.19, 12.51], [1.88, 3.53, 14.39], [1.88, 0.77, 14.39], [0.0, 1.44, 16.29], [3.76, 4.18, 16.27], [1.88, 3.56, 18.14], [1.88, 0.66, 18.19], [3.76, 8.49, 7.03], [3.76, 5.59, 6.84], [1.88, 6.41, 8.75], [1.88, 9.17, 8.79], [0.0, 8.49, 10.66], [3.76, 5.74, 10.65], [1.88, 6.41, 12.51], [1.88, 9.16, 12.51], [0.0, 8.5, 14.39], [3.76, 5.74, 14.39], [1.88, 6.41, 16.29], [1.88, 9.15, 16.27], [-0.0, 8.52, 18.14], [3.76, 5.63, 18.19], [0.88, 9.23, 31.61], [2.76, 6.74, 31.32], [2.78, 5.08, 28.76], [0.91, 7.59, 28.7], [0.91, 6.21, 26.07], [2.79, 8.7, 26.07], [2.35, 7.28, 22.95], [0.31, 5.05, 23.53], [1.59, 4.12, 21.08], [1.91, 6.75, 19.89], [0.88, 4.27, 31.61], [2.76, 1.77, 31.32], [2.78, 0.11, 28.76], [0.91, 2.63, 28.7], [0.91, 1.25, 26.07], [2.79, 3.73, 26.07], [3.26, 2.31, 22.92], [1.53, 0.09, 23.53], [0.25, 9.08, 21.08], [3.73, 1.77, 19.88]], "largest_force_eV_per_A": 0.028}, "run_times": ["structure search with the learned potential PET-MAD and D3 (48 atoms): 104 s on 16 vCPUs (AMD EPYC).", "r²SCAN+rVV10 relaxation of a slab in our DFT code, 3 runs (20 to 48 atoms): 20 to 49 s each on 16 vCPUs (AMD EPYC).", "r²SCAN+rVV10 single point of a slab in our DFT code, 3 runs (20 to 48 atoms): 21 to 73 s each on 16 vCPUs (AMD EPYC)."]}